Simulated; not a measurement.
{"material": "amorphous Ga₆₁Sn₂₉Hf₁₀ oxide", "nominal_atomic_percent": {"Ga": 22.63, "Hf": 3.71, "O": 62.89, "Sn": 10.76}, "how_its_cells_were_made": "The learned potential PET-MAD-S 1.6 cooled 6 melts of about 99 atoms (starting temperature 3400 to 3800 K) at 75 to 83 K/ps, with its pressure corrected to DFT's, to 45% of their starting temperature, and then to 300 K in a few ps. VASP, in r²SCAN+rVV10 without spin, then relaxed each glass's atoms and volume at 0 K. Springs kept the hot anions from pairing. So fast a quench leaves more disorder than a real glass has, and the composition may really crystallise or unmix.", "cell": "Number 4 of 6. One cell's values scatter about the glass's.", "atoms_in_the_cell": {"Ga": 22, "Hf": 4, "O": 61, "Sn": 10}, "structure": {"method": "A learned potential's quench, last relaxed in r²SCAN+rVV10 by our DFT code.", "cubic_cell_side_angstrom": 10.493, "positions_angstrom": {"Ga": [[2.27, 10.1, 2.52], [0.7, 2.57, 2.06], [7.64, 8.19, 6.58], [8.8, 3.22, 3.87], [3.8, 0.98, 9.04], [1.87, 6.36, 7.75], [4.6, 5.25, 8.29], [9.09, 2.44, 6.68], [7.27, 0.5, 8.29], [3.07, 1.97, 4.16], [9.76, 9.35, 1.47], [6.62, 4.87, 3.33], [5.4, 10.32, 0.61], [4.4, 8.4, 8.51], [5.61, 2.8, 6.93], [5.25, 0.03, 6.04], [1.39, 4.44, 0.0], [1.6, 4.81, 4.53], [10.38, 6.69, 5.61], [7.47, 5.28, 6.38], [3.1, 5.84, 2.18], [5.96, 1.44, 3.61]], "Hf": [[7.97, 1.58, 1.02], [0.12, 1.32, 9.39], [5.68, 6.59, 0.5], [9.06, 6.57, 9.56]], "O": [[6.61, 3.01, 0.32], [6.43, 0.71, 1.96], [8.49, 5.08, 3.07], [0.62, 4.15, 3.05], [5.51, 7.09, 9.07], [5.92, 10.01, 4.29], [2.78, 4.2, 1.32], [4.66, 4.9, 10.07], [2.89, 7.44, 9.03], [0.85, 9.67, 9.2], [4.41, 2.44, 3.01], [6.71, 9.75, 7.04], [1.02, 5.26, 6.29], [3.78, 8.08, 4.54], [0.91, 10.45, 6.29], [2.15, 1.55, 8.49], [1.97, 4.69, 8.76], [3.66, 6.2, 6.95], [0.51, 6.51, 3.91], [1.04, 2.57, 0.27], [8.95, 2.53, 9.91], [4.17, 9.76, 9.73], [2.09, 3.09, 5.26], [4.01, 9.99, 2.14], [6.26, 6.96, 6.5], [5.83, 1.77, 5.44], [1.18, 9.34, 1.27], [6.15, 8.54, 1.17], [7.48, 2.33, 7.67], [5.4, 4.97, 1.96], [1.34, 9.35, 3.95], [3.48, 0.49, 5.15], [1.52, 6.47, 1.25], [9.21, 0.47, 8.01], [9.5, 7.58, 0.98], [6.03, 6.88, 3.65], [3.99, 9.28, 6.97], [9.21, 9.07, 5.82], [3.25, 5.45, 3.99], [1.72, 1.34, 2.97], [6.95, 0.32, 10.05], [10.11, 5.01, 0.33], [8.63, 6.65, 5.87], [9.42, 2.27, 2.35], [9.09, 9.87, 3.03], [4.24, 1.59, 0.22], [8.67, 8.12, 8.28], [1.13, 7.83, 6.59], [7.46, 5.7, 0.02], [8.69, 5.15, 8.19], [6.0, 4.74, 5.13], [4.03, 7.27, 1.6], [9.55, 0.33, 0.41], [7.08, 2.94, 3.2], [8.62, 3.92, 5.64], [0.47, 6.94, 9.02], [6.26, 4.46, 7.78], [5.17, 1.16, 7.83], [9.41, 1.66, 5.01], [3.95, 3.58, 7.38], [0.08, 2.72, 7.73]], "Sn": [[10.26, 9.25, 7.57], [5.2, 8.6, 3.02], [1.58, 8.03, 10.35], [4.76, 6.4, 5.21], [2.49, 9.28, 5.63], [10.13, 10.36, 4.6], [10.12, 5.9, 2.18], [1.98, 3.21, 7.31], [7.59, 3.88, 9.31], [4.66, 3.33, 1.03]]}}, "density": {"method": "The volume that VASP's r²SCAN+rVV10 gave after the learned potential's quench.", "known_error": "It was 4% from the measured density (root mean square) in 45 oxide glasses and dense films.", "g_per_cm3": 6.34}, "thermal_conductivity": {"method": "Calculated by the harmonic theory of Allen and Feldman, in r²SCAN+rVV10 without spin, by our plane-wave PAW DFT code. That relaxed the cell's atoms again at its volume, to 0.003 eV/Å, and found its force constants by perturbation theory, at 500 eV and Γ. They were interpolated to 4×4×4 wavevectors, with the long-ranged forces of the Born charges. A mode's diffusivity sums its couplings to the others by the heat flux, and we gave that sum's delta function a Gaussian's standard deviation of 1.1 meV, which is four spacings of the lower half of the modes. The modes have Bose–Einstein statistics, and the structure is frozen at every temperature. Anharmonicity, the long free paths of sound waves, any electrons' heat and a film's interfaces are left out.", "known_error": "It usually reads low, and it failed its check on films. For about 55 bulk oxide glasses at room temperature, it gave a median 0.8 of the measured value, and 0.65 to 1.1 for eight in ten. About a quarter of those were measured as diffusivities, which we multiplied by our own heat capacities. For 19 oxide and nitride films the median was 0.8 too, but that range was 0.5 to 1.6, and it predicted the changes between one laboratory's films no better than assuming none. In–Zn and In–Ga–Zn oxides read 0.45 to 0.75, and no oxide of Hf or Zr could be checked. Other temperatures are nearly unchecked, and the cold values can be much lower still, as Si₃N₄'s was at 100 K.", "at_300_k_w_per_m_k": 0.855, "along_x_y_and_z_at_300_k_w_per_m_k": [0.818, 0.851, 0.897], "by_temperature_w_per_m_k": {"100 K": 0.448, "150 K": 0.608, "200 K": 0.72, "250 K": 0.799, "300 K": 0.855, "400 K": 0.925, "500 K": 0.964, "600 K": 0.988}}, "dielectric_response": {"method": "Perturbation theory in r²SCAN+rVV10 by our DFT code, on a shifted 2×2×2 mesh, with the ions' part from the harmonic modes at Γ. One soft mode can dominate that part in a cell.", "known_error": "These weren't themselves checked against measurements. In 356 oxide cells both constants were a median 2% above those of a method in VASP, whose static constant erred by about 25% against measured oxides. That one was 1.6 to 1.8 times too high for five of nine films with much La or Zr, and only 0.4 to 0.6 of the four highest measured constants, those of Nb₂O₅, SrTa₂O₆, LaLuO₃ and a bismuth borate.", "electronic_dielectric_constant": 3.94, "static_dielectric_constant": 14.2, "mean_born_charges_e": {"Ga": 3.1, "Hf": 4.92, "O": -2.1, "Sn": 4.05}}, "run_times": ["r²SCAN+rVV10 relaxation, perturbation theory with a field and Allen–Feldman sums in our DFT code (97 atoms): 498 s on 16 vCPUs (AMD EPYC)."]}